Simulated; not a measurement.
{"formula": "DyMoB4", "space_group": "Pbam", "property": "band gap under pressure", "method": {"name": "r²SCAN, from cells of slightly less and more volume with the shape and atoms relaxed, at 0 K", "program": "our DFT code", "known_error": "In our tests of r²SCAN on nine mostly stiff crystals without moments, the gap's dE/d ln V was on average 1.0 eV from the measured one and its dE/dP 7 meV per GPa, though a soft crystal's error per GPa can be many times that; none of those tests used our PAW files with 4f in the core."}, "notes": ["With 4f held in the core, the band edges are those of the other electrons, and the real crystal may have a 4f level between them.", "The remaining notes are on the crystal's structure and ground state.", "Dy is calculated as trivalent, with its 4f electrons held in the core, so their moment and levels are left out. Its PAW file is pslibrary's, regenerated with an added f projector that was set by agreement with VASP.", "In an intermetallic compound, boride, carbide or silicide of a transition metal, the gap in r²SCAN can be too wide as well as too narrow."], "caution": "Some of these results are doubtful; see the notes after them.", "values": {"gap_slope_with_pressure_meV_per_GPa": -4.8, "gap_slope_with_log_volume_eV": 1.07, "least_direct_gap_slope_with_log_volume_eV": 0.65, "hydrostatic_bulk_modulus_GPa": 224}, "structure": {"cell": {"a": 6.015, "b": 11.622, "c": 3.62}, "sites": [["Dy", "4g", 0.1272, 0.1495, 0], ["Mo", "4g", 0.1287, 0.4169, 0], ["B", "4h", 0.0241, 0.6934, 0.5], ["B", "4h", 0.1139, 0.5474, 0.5], ["B", "4h", 0.1337, 0.9681, 0.5], ["B", "4h", 0.2139, 0.814, 0.5]], "relaxed_in": "r²SCAN", "starting_structure": "a calculated one from the Materials Project"}, "ground_state": {"method": "r²SCAN", "program": "our DFT code", "energy_above_hull_meV_per_atom": 0, "band_gap_eV": 0.29, "magnetic_order_without_4f_moments": "none"}, "notes_on_the_results": {"notes": ["With 1% less and more volume (steps of 0.01 in ln V), and the shape and atoms relaxed, the pressure changes by +2.28 and −2.19 GPa, which is a bulk modulus of 224 GPa. Each 1% of volume changes a by 0.32%, b by 0.32% and c by 0.36%.", "The r²SCAN gap changes by −11 meV when squeezed and by +11 meV when stretched, so dE/d ln V is 1.07 eV and dE/dP is −4.8 meV per GPa.", "The least direct gap changes by −6 meV when squeezed and by +7 meV when stretched, so its dE/d ln V is 0.65 eV and its dE/dP is −2.9 meV per GPa.", "A slope of under 1 eV in the volume is within the method's error, so even its sign is unsure."]}, "run_times": {"this_property": ["Our DFT code, r²SCAN relaxation in a fixed cell, 6 runs (24 atoms, 162 k-points): from 11 s (1 step) to 31 s (5 steps) on 16 vCPUs (AMD EPYC), summing to 2.3 min.", "Our DFT code, r²SCAN single point with band energies, 3 runs (24 atoms, bands at 131 k-points): from 16 s (96 k-points) to 25 s (135 k-points) on 16 vCPUs (AMD EPYC), summing to 61 s.", "Together these used 53 vCPU-minutes."]}}